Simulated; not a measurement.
{"formula": "Ba3TaO6", "space_group": "C2/m", "property": "phonon spectrum", "method": {"name": "harmonic phonons by finite displacements in r²SCAN", "program": "Our DFT code for the forces and phonopy 4.13 for the interpolation, with our own scripts for the force constants and sums", "known_error": "In our tests of r²SCAN, 11 of 136 crystals with a measured structure had an imaginary mode, and in 7 crystals whose lowest mode was at 20i to 73i cm⁻¹, VASP's lay within 9 cm⁻¹ of it."}, "notes": ["The force constants are from frozen waves at 6 distinct wavevectors, on a superlattice that is at least 12 Å across.", "The electrons are smeared by 0.15 eV, which weakens any anomaly that comes from the Fermi surface.", "The zone's boundary is listed only where a wave doubles the cell.", "The k-points can move a metal's low modes far: in our tests a denser mesh raised one by half in one metal, and made a large imaginary one real in another.", "The spectrum is that of this magnetic state, and weak moments that the real metal lacks could hide an instability.", "The dispersion's lines are in the reciprocal axes of the conventional cell, and run from Γ up to the wave that doubles the primitive cell. A point with * is interpolated, which is least sure for the lowest branches, and can make a real mode imaginary.", "A negative frequency is an imaginary one.", "Wavevectors q are in the reciprocal axes of the conventional cell.", "The values leave out spin–orbit coupling.", "The remaining notes are on the crystal's structure and ground state.", "Without a U, r²SCAN can turn an insulating oxide or halide with moments into a metal.", "r²SCAN can give a metal moments that are too large, or that the real one lacks, and can choose the wrong order."], "caution": "Some of these results are doubtful; see the notes after them.", "structure": {"cell": {"a": 10.619, "b": 6.17, "c": 6.361, "beta": 122.88}, "sites": [["Ba", "2a", 0, 0, 0], ["Ba", "4i", 0.2412, 0, 0.7218], ["Ta", "2d", 0, 0.5, 0.5], ["O", "4i", 0.2928, 0, 0.1888], ["O", "8j", 0.064, 0.2738, 0.3538]], "relaxed_in": "r²SCAN", "starting_structure": "a calculated one from the Alexandria database"}, "values": {"has_imaginary_modes": true, "most_imaginary_frequency_cm-1": -121, "most_imaginary_at": "q = (0, 0, 1/2)", "highest_frequency_cm-1": 727, "optical_frequencies_at_gamma_cm-1": [-107, -98, 37, 58, 94, 100, 112, 113, 116, 119, 124, 151, 154, 155, 186, 212, 220, 279, 338, 365, 371, 444, 462, 480, 503, 529, 727], "frequencies_at_zone_boundary_cm-1": {"q = (0, 0, 1/2)": [-121, -80, -73, -24, 38, 42, 71, 76, 97, 106, 108, 110, 112, 129, 145, 149, 165, 177, 208, 214, 305, 327, 364, 380, 450, 465, 496, 523, 525, 677], "q = (1/2, 1/2, 0)": [-112, -72, -35, 34, 44, 70, 76, 80, 100, 104, 104, 117, 122, 130, 160, 165, 182, 182, 201, 247, 282, 334, 350, 376, 447, 478, 502, 512, 529, 674], "q = (1/2, 1/2, 1/2)": [-102, -60, -15, 41, 69, 70, 73, 78, 82, 88, 93, 110, 128, 144, 156, 176, 180, 187, 222, 241, 291, 332, 361, 386, 446, 469, 473, 504, 569, 682], "q = (1, 0, 1/2)": [-102, -83, -10, -7, 39, 48, 70, 76, 88, 108, 109, 110, 111, 139, 159, 181, 181, 186, 221, 247, 253, 324, 348, 396, 455, 467, 506, 518, 529, 676], "q = (1, 0, 0)": [-89, -46, -43, 37, 58, 65, 77, 85, 88, 92, 96, 102, 140, 145, 148, 189, 196, 202, 213, 220, 247, 316, 357, 420, 441, 466, 487, 518, 522, 685]}, "dispersion_cm-1": {"(ζ, 0, 0)": {"ζ = 0": [-107, -98, 0, 0, 0, 37, 58, 94, 100, 112, 113, 116, 119, 124, 151, 154, 155, 186, 212, 220, 279, 338, 365, 371, 444, 462, 480, 503, 529, 727], "ζ = 1/12*": [-107, -97, 5, 9, 15, 36, 58, 93, 100, 112, 113, 115, 119, 125, 151, 155, 156, 186, 213, 219, 278, 338, 365, 372, 445, 462, 481, 503, 529, 726], "ζ = 1/2*": [-102, -83, -22, 41, 50, 54, 64, 79, 94, 100, 103, 107, 128, 135, 152, 173, 177, 191, 206, 217, 263, 328, 361, 399, 451, 466, 486, 509, 525, 703], "ζ = 1": [-89, -46, -43, 37, 58, 65, 77, 85, 88, 92, 96, 102, 140, 145, 148, 189, 196, 202, 213, 220, 247, 316, 357, 420, 441, 466, 487, 518, 522, 685]}, "(0, ζ, 0)": {"ζ = 0": [-107, -98, 0, 0, 0, 37, 58, 94, 100, 112, 113, 116, 119, 124, 151, 154, 155, 186, 212, 220, 279, 338, 365, 371, 444, 462, 480, 503, 529, 727], "ζ = 1/3*": [-109, -69, 9, 26, 28, 57, 74, 81, 92, 106, 109, 115, 128, 130, 147, 157, 162, 190, 219, 254, 257, 348, 353, 367, 445, 476, 489, 503, 530, 699], "ζ = 1/2*": [-107, -44, 28, 32, 40, 56, 77, 82, 99, 101, 104, 106, 124, 132, 155, 164, 172, 195, 214, 244, 269, 347, 347, 376, 445, 475, 489, 517, 530, 679], "ζ = 1": [-89, -46, -43, 37, 58, 65, 77, 85, 88, 92, 96, 102, 140, 145, 148, 189, 196, 202, 213, 220, 247, 316, 357, 420, 441, 466, 487, 518, 522, 685]}, "(0, 0, ζ)": {"ζ = 0": [-107, -98, 0, 0, 0, 37, 58, 94, 100, 112, 113, 116, 119, 124, 151, 154, 155, 186, 212, 220, 279, 338, 365, 371, 444, 462, 480, 503, 529, 727], "ζ = 1/4*": [-111, -84, -47, 25, 29, 62, 75, 76, 88, 108, 109, 113, 117, 122, 143, 150, 160, 193, 208, 210, 287, 333, 366, 376, 446, 463, 499, 502, 526, 704], "ζ = 1/2": [-121, -80, -73, -24, 38, 42, 71, 76, 97, 106, 108, 110, 112, 129, 145, 149, 165, 177, 208, 214, 305, 327, 364, 380, 450, 465, 496, 523, 525, 677]}}, "density_of_states": {"bin_width_cm-1": 40, "percent_of_modes": [4, 11, 16, 9, 10, 5, 5, 0, 5, 5, 0, 7, 6, 3, 0, 0, 1, 2, 0], "percent_imaginary": 9.2}, "mean_frequency_cm-1": null, "zero_point_energy_meV_per_atom": null, "vibrational_entropy_J_per_K_mol_atoms": null, "isochoric_heat_capacity_J_per_K_mol_atoms": null}, "ground_state": {"method": "r²SCAN", "program": "our DFT code", "energy_above_hull_meV_per_atom": 104, "magnetic_order": "ferromagnetic", "kind_of_order_is_decided_in_this_method": false}, "notes_on_the_results": {"notes": ["The imaginary modes weren't calculated again with more k-points, although too few can make one where the bands are steep.", "There are imaginary modes at 6 of the 6 wavevectors that were calculated. The lowest calculated mode is 121i cm⁻¹ at q = (0, 0, 1/2). It has 73% of its kinetic energy on Ta and 26% on O. So in r²SCAN the crystal would distort at 0 K, but that functional can invent such a mode in a magnetic metal. In our test it gave a stable ferromagnet (hcp Co) a mode of about 250i cm⁻¹ in two codes, where PBEsol has a real one at 266 cm⁻¹.", "The sums over the modes don't count as values, since they need every mode to be real. With every imaginary mode, which is 9.2% of all, taken as a real one of the same size, the sums over the zone give a mean frequency of 226 cm⁻¹, a zero-point energy of 42.0 meV per atom, and at 298 K an entropy of 33.3 and a heat capacity of 21.8 J/(K·mol of atoms). The lowest gap in the spectrum runs from 305 to 316 cm⁻¹.", "It's calculated as a metal, without LO–TO splitting, so if the real crystal has a gap, the top of each band of modes may be too low.", "The forces are those of its calculated ferromagnetic order at 0 K.", "The remaining notes are on the crystal's structure and ground state.", "The magnetic order is undecided, since the lowest states are too close to rank with confidence."]}, "run_times": {"this_property": ["Our DFT code, r²SCAN single point, 87 runs (spin-polarised): from 12 s (10 atoms, 384 k-points) to 2.2 min (20 atoms, 192 k-points) on 16 vCPUs (AMD EPYC), summing to 94 min.", "phonopy, phonon spectrum and thermal properties from given force constants (10 atoms): 2 s on 4 vCPUs (AMD EPYC).", "phonopy, phonon density of states from given force constants (10 atoms): 1 s on 4 vCPUs (AMD EPYC).", "phonopy, phonon dispersion from given force constants (10 atoms): 1 s on 4 vCPUs (AMD EPYC).", "Together these used 25 vCPU-hours."]}}